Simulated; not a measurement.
{"formula": "CrRu2Zn2", "space_group": "I4/mmm", "property": "magnetic ground state among collinear orders", "method": {"name": "r²SCAN", "program": "dft", "known_error": "On metals of V to Ni other than oxides and halides in our tests, it told rightly whether a magnet has a net moment or is an antiferromagnet in 82 of 96, made strong magnets' net moments 14% too large on average, and gave moments to 13 of 22 that have no magnetic order. Its competing phases and elements may have used any of our builds. Put on one zero, their energies agreed within 0.13 meV per atom in nine of ten, but about one magnetic run in fifty ended in another state."}, "notes": ["The moments are spins alone, and a site's is that within a sphere whose radius is about 0.4 of its atom's shortest bond.", "The polarisation is averaged over about 0.1 eV.", "Moments that are too large can reverse the polarisation's sign, as they do in iron.", "r²SCAN puts the magnetic metals Cr, Fe and Co too low in energy beside many of their compounds, so one that has been made can seem unstable, most of all where that element is among its competing phases.", "In our tests r²SCAN made most magnetic metals' net moments too large, a few by over half. A weak moment can be several times too large, and even a large one may not be real."], "caution": "Some of these results are doubtful; see the notes after them.", "structure": {"cell": {"a": 2.902, "c": 15.761}, "sites": [["Cr", "2a", 0, 0, 0], ["Ru", "4e", 0, 0, 0.4048], ["Zn", "4e", 0, 0, 0.1995]], "relaxed_in": "r²SCAN", "starting_structure": "a calculated one from the Alexandria database"}, "values": {"magnetic_order": "ferromagnetic", "kind_of_order_is_decided_in_this_method": false, "net_moment_μB_per_formula_unit": 1.01, "magnetisation_T": 0.18, "site_moments_μB": {"Cr": 1.72, "Ru": -0.38}, "spin_polarisation_at_fermi_level_percent": 44, "list_of_orders": [{"order": "parallel spins", "energy_meV_per_magnetic_atom": 0}, {"order": "spins opposed in none of the Cr–Cr pairs at 2.89 Å and all at 8.17 Å", "energy_meV_per_magnetic_atom": 10.7}, {"order": "spins opposed in 1/4 of the Cr–Cr pairs at 2.89 Å and 1/4 at 8.17 Å", "energy_meV_per_magnetic_atom": 42}, {"order": "spins opposed in half of the Cr–Cr pairs at 2.89 Å and half at 8.17 Å", "energy_meV_per_magnetic_atom": 52}, {"order": "spins opposed in all of the Cr–Cr pairs at 2.89 Å and half at 8.17 Å", "energy_meV_per_magnetic_atom": 74}]}, "ground_state": {"method": "r²SCAN", "program": "dft", "energy_above_hull_meV_per_atom": 100}, "notes_on_the_results": {"notes": ["By their coarse meshes of k-points, the list's energies can be several meV off.", "The magnetic order is undecided, since the lowest states are too close to rank with confidence. One of them has opposed spins and no net moment, and the values are for another. The opposed moments on Ru are too small to count in the order's name, and over 0.5 μB they would make it ferrimagnetic.", "This is the lowest state found from 12 collinear starts. The list's distances and energies, per Cr, are from rougher runs with fewer k-points, on the structure relaxed from parallel spins. With the two compared states relaxed and with the full k-points, the best other state lies 3.3 meV per Cr higher. The list leaves out further states, from +62 up."]}}